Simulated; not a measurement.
{"step": "Mo(CO)2* → Mo(CO)* + CO*", "face": "Mo₅Si₃(110)", "about": "Part of a network of reactions for the thermal atomic layer deposition of Mo5Si3 on itself. The slab was cut from the crystal at rev-vdW-DF2's lattice (a = 9.661, c = 4.905 Å), and is 6.8 Å thick, with its lowest 39% of atoms held and Si outermost. In rev-vdW-DF2 it had the lowest surface energy of 18 endings of 3 low-index faces that aren't polar, each in its smallest cell, at chemical potentials midway between those of the film's equilibria with its two neighbouring solids. In rev-vdW-DF2's tests of this slab with Cl, CO and an adatom, a finer k-mesh than the energies' moved an energy of adsorption by up to 0.01 eV (0.7%), a wider cell (where the site was the same) by 0.010 eV (0.5%), and more held layers by 0.11 eV (5.8%), where the percentages are of those energies' mean size.", "method": "Plane-wave PAW DFT in our DFT code. rev-vdW-DF2 made the structures and vibrations, from starts that learned potentials proposed, and r²SCAN+rVV10, optB88-vdW and RPBE are single points on those structures. optB88-vdW is close kin to rev-vdW-DF2, so their agreement shows little, and RPBE has no dispersion, so it binds large fragments too weakly. A star marks what is adsorbed. Each fragment is alone in its cell on a clean face, where a film that grows is crowded and rough. Energies are electronic, with no zero-point energy unless they say so. The slab is Mo30Si24, with its lowest 21 atoms held, in a cell of 1.01 nm² by 22.5 Å, with a dipole correction. Its k-mesh is 2×2 shifted for structures and 3×3 for energies, which are extrapolated from a Gaussian smearing of 0.2 eV. Each energy had a search for lower electronic states. rev-vdW-DF2's also tested for a magnet, and the other methods have spin only where it found one. Wavenumbers are with the slab held still, so by the reduced mass the stretch of a bond to one of its atoms is too low, by up to about half where that atom is much the lighter. Reactants and products are each at their lowest found, and apart, from runs that aren't among those timed here. Atoms count as bonded within 1.22 times the sum of their covalent radii plus 0.1 Å, and hollows of different stacking aren't told apart.", "search": "The learned potential PET-MAD began 18 scans and 40 guesses with the bonds half made, and refined the lowest, which it also tried at 24 other places. Another learned potential climbed from 32 copies of the lowest tops. DFT tried 4 of the lowest paths, and a lower one may exist. Moves between sites and conformers are taken to be faster than the step. One calculator jumped between all these structures, which is the likely cause of any warning on its trajectory's energy.", "known_errors": ["Against 15 barriers of small molecules on Ru, Rh, Ir and NiAl, derived from measurements (three are those of functionals that match molecular beams, one of them RPBE), the mean absolute error was 0.41 eV (46% of the mean size) in rev-vdW-DF2, 0.50 (55%) in r²SCAN+rVV10, 0.35 (39%) in optB88-vdW and 0.16 (18%) in RPBE. On average rev-vdW-DF2 put the 7 from the gas 0.56 eV (77%) too low, the 5 splittings on the surface 0.29 eV (31%) too low and the 3 recombinations 0.28 eV (22%) too high. In rev-vdW-DF2, 29 differences between them of over 0.2 eV (0.87 on average) were 58% off, and 86% had the right sign. So rev-vdW-DF2 missed our pass mark (0.2 eV and 25%, with differences under 50% off and 85% right in sign). RPBE met it. Trends between faces are barely tested. No measured case had a halogen, a precursor or a large ligand, or was on Mo or a silicide.", "In all 26 whole reactions that were checked against tabulated enthalpies (of metal halides, carbonyls and RuO₄), all four methods put the way from the gaseous precursor to the film too far uphill, by a mean 1.6 to 1.9 eV a molecule (47% to 57% of the mean size). Their spread doesn't show this error, and how it's shared among the steps is unknown.", "A random 162 steps were searched again on PET-MAD alone, about three times as hard and from another seed. In rev-vdW-DF2 its top was over 0.1 eV lower (about 14% of a typical barrier) in 24, and that much higher in 11. Only 10 of the lower ones were converged saddles that lead to the products, and those were at most 0.5 eV lower.", "As a test of the program alone, VASP made r²SCAN+rVV10 single points on the same structures for 1099 steps of smaller fragments without spin. Its barriers differed from our DFT code's by a mean 0.004 eV (0.6% of their mean size), and by at most 0.03."], "outcome": "On the lowest proposed path DFT couldn't converge this step's saddle, so the barrier is only an estimate, which may be too high or too low. The top is no stationary point: DFT relaxed it with its reacting coordinates held where PET-MAD's path was highest, and with springs on any other bond within the adsorbate that was about to part. Its distances from the slab were held too, as a first relaxation slid away from that point or was otherwise unsound. ", "reaction_energy_eV": {"rev-vdW-DF2": 0.0, "r²SCAN+rVV10": -0.03, "optB88-vdW": 0.03, "RPBE": 0.05, "range": "0.08 eV, of values near zero (0.06 eV without RPBE)", "signs": "too near zero to tell"}, "in_rev-vdW-DF2": {"apart": {"Mo(CO)2*": "Mo to 3 Mo and 3 Si; C to 2 Mo", "Mo(CO)*": "Mo to 3 Mo and 3 Si; C to 2 Mo", "CO*": "C to 1 Mo"}, "at_the_top": {"bonds_to_the_slab_Å": {"Mo1–Si(s)": [2.42, 2.42, 2.56], "Mo1–Mo(s)": [2.95, 3.02, 3.08], "C2–Mo(s)": [2.67], "O3–Mo(s)": [2.27], "C4–Mo(s)": [1.99]}, "own_bonds_Å": {"Mo1–C2": 1.94, "C2–O3": 1.22, "C4–O5": 1.17}, "bader_charge_e": -0.75, "bader_charges_e": {"Mo1": 0.5, "C2": 0.41, "O3": -1.18, "C4": 0.63, "O5": -1.12}, "work_function_eV": {"clean": 4.92, "with_it": 4.9}, "d_band_centre_of_the_bonded_atoms_when_clean_eV": -0.34, "largest_move_of_a_slab_atom_Å": 0.24, "wavenumbers_cm-1": "9i 60 110 125 165 187 207 346 371 376 404 423 486 1564 1869", "structure_Å": "Mo1 0.00 0.00 0.82; C2 0.12 -1.91 1.16; O3 -0.03 -3.11 1.25; C4 -2.81 1.17 1.00; O5 -3.17 0.93 2.09; Mo(s) 0.50 0.78 -1.99; Si(s) -1.20 -1.03 -1.01; Mo(s) 1.63 -1.74 -1.03; Mo(s) -2.08 1.62 -0.79; Si(s) 2.19 0.70 0.05; Si(s) 0.38 2.43 0.09; Mo(s) -0.22 -3.72 -0.93"}}, "run_times": ["a search for a fragment's poses with the learned potential PET-MAD (59 atoms): 1,301 s on 16 vCPUs (Intel Xeon).", "a search for a step's saddles with the learned potential PET-MAD (59 atoms): 1,308 s on 16 vCPUs (Intel Xeon).", "rev-vdW-DF2 search for a saddle and its ends in our DFT code, with the learned potential PET-MAD choosing the steps, 3 runs (59 atoms): 695 to 1,664 s each on 16 vCPUs (AMD EPYC, Intel Xeon).", "rev-vdW-DF2 relaxation of a slab in our DFT code (54 atoms): 20 s on 16 vCPUs (AMD EPYC).", "rev-vdW-DF2 single point on a slab in our DFT code, with a search for lower electronic states, 3 runs (54 to 59 atoms): 14 to 296 s each on 16 vCPUs (AMD EPYC, Intel Xeon).", "r²SCAN+rVV10 single point on a slab in our DFT code, with a search for lower electronic states, 2 runs (54 to 59 atoms): 105 to 150 s each on 16 vCPUs (Intel Xeon).", "optB88-vdW single point on a slab in our DFT code, with a search for lower electronic states, 2 runs (54 to 59 atoms): 19 to 66 s each on 16 vCPUs (AMD EPYC, Intel Xeon).", "RPBE single point on a slab in our DFT code, with a search for lower electronic states, 2 runs (54 to 59 atoms): 16 to 44 s each on 16 vCPUs (AMD EPYC, Intel Xeon).", "searches for saddles and their ends with a learned potential, and not DFT (59 atoms): 58 s on one shared H100.", "rev-vdW-DF2 relaxation of a held top in our DFT code, with the learned potential PET-MAD choosing the steps (59 atoms): 79 s on 16 vCPUs (Intel Xeon).", "rev-vdW-DF2 force constants of an adsorbate by finite differences in our DFT code (59 atoms): 327 s on 16 vCPUs (AMD EPYC)."]}